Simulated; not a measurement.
{"formula": "Au2GaAl", "space_group": "R3m", "property": "Mössbauer parameters", "of": {"nucleus": "197Au"}, "method": {"name": "r²SCAN", "program": "dft", "known_error": "Those of linear gold(I) were 11 to 38% too small, and those of square-planar gold(III) up to 1.9 mm/s off, most of all where the measured one is near zero."}, "notes": ["Spin–orbit coupling is left out, which can move the gradients at and beside Au. In our tests it moved some heavy elements' by next to nothing, and Bi's in Bi₂Se₃ by over half.", "The line was fitted to shifts from −1.47 to +2.45 mm/s, so one outside that range may be further off."], "structure": {"cell": {"a": 3.433, "c": 21.285}, "sites": [["Au", "3a", 0, 0, 0], ["Au", "3a", 0, 0, 0.1694], ["Ga", "3a", 0, 0, 0.4182], ["Al", "3a", 0, 0, 0.5849]], "relaxed_in": "r²SCAN", "starting_structure": "a calculated one from the Alexandria database"}, "values": {"sites": {"Au1": {"isomer_shift_mm_per_s": null, "quadrupole_splitting_mm_per_s": -1.42, "Vzz_1e21_V_per_m2": -13.4, "asymmetry": 0, "Vzz_axis": "along c"}, "Au2": {"isomer_shift_mm_per_s": null, "quadrupole_splitting_mm_per_s": -1.27, "Vzz_1e21_V_per_m2": -11.9, "asymmetry": 0, "Vzz_axis": "along c"}}}, "ground_state": {"method": "r²SCAN", "program": "dft", "energy_above_hull_meV_per_atom": 121, "magnetic_order": "none"}, "notes_on_the_results": {"notes": ["The parameters are for atoms at rest. Velocities are for the γ ray of 77.3 keV. The splitting has the sign of eQVzz, for the ground level's tabulated quadrupole moment Q of +547 mb (Stone, IAEA, INDC(NDS)-0833, 2021). A site's number counts its element's sites in the structure's order.", "At Au1 the isomer shift comes out as +5.49 mm/s.", "At Au2 the isomer shift comes out as +5.66 mm/s.", "By Löwdin's projections in the DFT code, Au1's d orbitals hold 9.59 electrons, and dxy + dx²−y² − (dxz + dyz)/2 − dz² is +0.05, with z along the axis of Vzz; Au2's d orbitals hold 9.60 electrons, and dxy + dx²−y² − (dxz + dyz)/2 − dz² is +0.07, with z along the axis of Vzz. These counts move charge from anions to cations, so they compare only between sites with like neighbours, and to about 0.03 electron. A positive imbalance makes Vzz more positive, but uneven p orbitals, which aren't counted, often outweigh it.", "The isomer shift is against a source in Pt, from the density at the nucleus by a straight line that is fitted to the measured shifts of 12 sites. It misses those by nearly a fifth of their range, so the shift isn't given as a value."]}, "run_times": {"this_property": ["r²SCAN single point with electric field gradients (4 atoms, 17,150 k-points): 3.3 min on 4 vCPUs (Intel Xeon).", "r²SCAN single point with electric field gradients on a coarser k-mesh as a check (4 atoms, 5,776 k-points): 42 s on 4 vCPUs (Intel Xeon).", "r²SCAN single point (4 atoms, 3,200 k-points): 55 s on 4 vCPUs (Intel Xeon).", "Together these used 20 vCPU-minutes."]}}